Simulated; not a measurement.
{"formula": "Y2AgIn", "space_group": "P4/mmm", "property": "orbital make-up of the electronic states", "method": {"name": "r²SCAN, with Löwdin's projections of the states", "program": "our DFT code", "known_error": "In our tests on 61 crystals, our DFT code and VASP agreed within 0.05 eV on a centre and 1 point on a share nine times in ten, but another choice of orbitals often changes a share by 10 to 60% of itself, and typically moves a centre by 0.1 eV, or by 0.3 for an early metal's d and 0.7 for a metal's p."}, "notes": ["Our DFT code projects the states on free atoms' orbitals, made orthogonal by Löwdin's method, and our own script averages over energy, so counts and shares are approximate.", "A shell's centre is the mean energy of the middle 80% of its filled states, over all its element's atoms, and its marks are the means around their 10% and 90% points. Its count includes its share of the bonds, so a formally empty shell has one too.", "Energies are from the Fermi level, and states are counted down to −12 eV, or −17 for Y 4d, In 5s and In 5p. A shell may have gaps between its marks, so its centre is a mean and needn't be a level. Weight in a distant band can pull a mark far out, and the centre too.", "Densities of states are of both spins, and are converged to about 5%, except beside narrow peaks and in dips. Those at the Fermi level are averaged over about 0.1 eV, so beside a steep edge they take in its tail.", "The rest of the states lies in shells that aren't named, such as most elements' outer s, or in no orbital, as between the atoms. Most metals' empty p shells aren't projected on, so their neighbours' counts and shares take in part of that weight.", "The d shell of Y is wide enough to take in part of the neighbours' states, so its weight in the filled states and at the Fermi level can be too high.", "These states are calculated without spin–orbit coupling, which would split In 5p."], "structure": {"cell": {"a": 3.646, "c": 7.601}, "sites": [["Y", "2g", 0, 0, 0.2367], ["Ag", "1c", 0.5, 0.5, 0], ["In", "1d", 0.5, 0.5, 0.5]], "relaxed_in": "r²SCAN", "starting_structure": "a calculated one from the Open Quantum Materials Database"}, "values": {"filled_shells": {"Y 4d": {"electrons_per_atom": 2.1, "centre_eV": -1.97, "lower_mark_eV": -5.3, "upper_mark_eV": -0.3}, "Ag 4d": {"electrons_per_atom": 9.7, "centre_eV": -5.22, "lower_mark_eV": -5.5, "upper_mark_eV": -4.8}, "In 5s": {"electrons_per_atom": 1.2, "centre_eV": -5.78, "lower_mark_eV": -7.3, "upper_mark_eV": -3.3}, "In 5p": {"electrons_per_atom": 2.4, "centre_eV": -2.02, "lower_mark_eV": -5.1, "upper_mark_eV": -0.5}}, "states_at_the_fermi_level_per_eV_per_atom": 0.63, "mean_states_per_eV_per_atom_in_ranges_from_the_fermi_level": {"−1.5 to 0 eV": 0.62, "−0.3 to 0 eV": 0.57, "0 to 0.3 eV": 0.73, "0 to 1.5 eV": 0.87}, "shares_at_the_fermi_level_percent": {"Y 4d": 74, "In 5p": 13, "Ag 4d": 3, "In 5s": 1, "the rest": 10}, "states_at_the_fermi_level_per_eV_per_atom_of_its_element": {"Y 4d": 0.92, "Ag 4d": 0.066, "In 5s": 0.02, "In 5p": 0.32}}, "ground_state": {"method": "r²SCAN", "program": "our DFT code", "energy_above_hull_meV_per_atom": 12, "magnetic_order": "none"}, "notes_on_the_results": {"notes": ["Within 1.5 eV of the Fermi level the density of states, per eV and atom and averaged over about 0.1 eV, is highest (1.44) at +1.40 eV. Within 1.5 eV of the Fermi level it is lowest (0.37) at +0.70 eV.", "The remaining notes are on the crystal's structure and ground state.", "The crystal lies 12 meV per atom above another structure of this formula, one built by analogy with a form of Dy₂AgIn, in space group Fm-3m."]}, "run_times": {"this_property": ["Our DFT code, r²SCAN single point with density of states (4 atoms, 500 k-points, 2,916-point k-mesh for the density of states): 22 s on 4 vCPUs (AMD EPYC)."]}}